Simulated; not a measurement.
{"formula": "Zr3N4", "space_group": "I-43d", "property": "point defect", "of": {"defect": "Sc on Zr's site"}, "method": {"name": "HSE06 supercell at one k-point, with the atoms held where r²SCAN left them after a search in PBEsol, and corrected for its size", "program": "VASP 6.6.1, with our DFT code for the band gap and the permittivities, and pydefect 0.10.1 for the correction", "known_error": "Only two deep acceptors' levels were checked, which were 0.06 and 0.13 eV deeper than measured."}, "notes": ["Charges from +1 to −1 were calculated, in a supercell of 56 atoms whose images lie 9.6 Å apart. There, at one mean-value k-point, away from Γ, VASP relaxed eight defect structures with PBEsol, and then, with r²SCAN, the best at each charge that the defect held. A relaxation stops, often at its first step in the second functional, once it is predicted to gain under 4 meV more in the first or 8 meV in the second, and that gain is counted. One that runs out of steps may have up to 50 meV left. The size correction (after Kumagai and Oba) uses a static permittivity of 44.", "Where Sc has a partly filled d or f shell, its levels are less sure, since its structures and spins are r²SCAN's, and a hybrid too can misplace such a shell.", "Only the nearest neighbours are listed, so longer bonds may be left out.", "A shallow level's depth isn't the hybrid's own, since the model takes its mass and permittivity from the study in r²SCAN.", "The remaining notes are on the crystal's structure and ground state.", "The measured crystal that matches it was made under high pressure, and may be only metastable at normal pressure.", "A real form can lie above another if it is made at high pressure or temperature. DFT can also misrank two forms, as r²SCAN puts rutile above anatase, and hcp Co above bcc."], "caution": "Some of these results are doubtful; see the notes after them.", "structure": {"cell": {"a": 6.776}, "sites": [["Zr", "12a", 0.375, 0, 0.25], ["N", "16c", 0.0647, 0.0647, 0.0647]], "relaxed_in": "r²SCAN", "starting_structure": "a measured one from the Crystallography Open Database"}, "values": {"host_band_gap_eV": 1.56, "stable_charges": [0, -1], "transition_levels": [{"charges": "0/-1", "above_valence_band_eV": 0.0, "below_conduction_band_eV": 1.56, "kind": "shallow acceptor"}]}, "ground_state": {"method": "r²SCAN", "program": "our DFT code", "energy_above_hull_meV_per_atom": 61, "magnetic_order": "none"}, "notes_on_the_results": {"notes": ["VASP then ran HSE06 on two of the defect's structures and on the perfect cell, with the atoms held. Those are the states that were stable in r²SCAN or might become so, and the hybrid hasn't tested any other charge. The valence-band top is the perfect cell's highest level, moved by r²SCAN's step from its k-point to the true top, and the gap of 1.6 eV is HSE06's by our DFT code.", "As the Fermi level rises through the gap, the defect's charge goes from 0 to −1. (0/−1) is shallow: no deeper state of its hole was found, and a hydrogen-like model with a calculated band mass of 0.94 free-electron masses binds it by under 0.01 eV. No positive state was found to be stable in the gap.", "Counting from the valence-band top, the study from r²SCAN's energies, in the same gap, has (0/−1) shallow, under 0.01 eV from the valence-band top by a hydrogen-like model.", "At a charge of −1, it has 8 N at 2.23 to 2.52 Å, where Zr had 8 N at 2.22 to 2.49 Å.", "In HSE06 some of the charge is in a band at a charge of 0, so that state is left out.", "These further numbers aren't settled. A state at a charge of 0 isn't counted, since some of the charge is in a band. If it is counted, then by HSE06's own states, at 0 and −1, (0/−1) lies 0.01 eV inside the valence band. The energy of so spread a hole depends on the cell. At its one k-point, the perfect crystal's highest filled level lies 0.28 eV below the valence-band top, and the hole gains up to 0.21 eV by exchange with itself.", "The remaining notes are on the crystal's structure and ground state.", "The crystal lies 61 meV per atom above another structure of this formula, one from the Materials Project in space group Pnma.", "At its size, the gap in r²SCAN is typically 20 to 40% too narrow, by our tests, and can be under half the real one."]}, "run_times": {"this_property": ["Our DFT code, r²SCAN single point (14 atoms, 4×4×4 k-mesh): 8 s on 4 vCPUs (AMD EPYC).", "Our DFT code, HSE06 single point with band energies (14 atoms, 5×5×5 k-mesh, bands at 1 k-point): 42 s on 16 vCPUs (AMD EPYC).", "Our DFT code, r²SCAN single point with band energies (14 atoms, 5×5×5 k-mesh, bands at 4 k-points): 7 s on 4 vCPUs (AMD EPYC).", "Our DFT code, r²SCAN DFPT Γ-point phonons, permittivity and Born charges with their ground state (14 atoms, 6×6×6 k-mesh, further k-points of its own for the field's response): 42 s on 16 vCPUs (AMD EPYC).", "pydefect, finite-size charge corrections, 8 runs: 2 to 3 s each on 4 vCPUs, summing to 18 s.", "Its runs, timed or not, include those on the perfect crystal, and the semilocal search for the defect's structures."]}}